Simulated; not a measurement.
{"material": "amorphous SiO₂/largely crystalline HfO₂ with an oxide layer of 50% Ag and 50% Ge", "family": "dipole layers between amorphous silica and largely crystalline hafnia", "design": {"dopant": "Ag", "codopant": "Ge", "share": 50}, "added_cations_1e14_per_cm2": {"Ag": 3.63, "Ge": 3.63}, "method": "Learned potentials made this structure. NEP89 quenched the two films, and PET-MAD relaxed them, and then, with every mass set to 25 u, melted the middle of the stack at 5000 K, held it at 3200 K for 4.5 ps, cooled it to 1400 K in 9 ps and then to 100 K, and relaxed it. r²SCAN at 500 eV (PAW, Γ point, dipole correction) then relaxed it for up to 12 steps, towards 0.12 eV/Å. Atoms tagged 0 stayed where the potentials put them, and those tagged 2 moved as one body. The undoped stacks' and crystalline oxides' values were calculated beforehand in the DFT code, with the same PAW files. A threshold shift is the vacuum step of a blank, which is the same stack with a layer of HfO₂, less this stack's.", "check_against_measurements": "This method missed its check: for six elements, differences between mean shifts were 0.32 V off, where 0.25 was allowed and predicting no change gives 0.44. That supports a large change's direction, and not its size. The other quantities are unchecked. No measured shift was compared for Ag. No measured shift was compared for Ge.", "limits": "There is no silicon channel, gate metal or fixed charge, and the layer was put at the interface by hand. The potentials have no explicit long-range electrostatics. PET-MAD's energies favour large dipoles more than r²SCAN's do, so it probably exaggerates differences between layers. The slab's free faces can set its gap. The melt's height is fixed by an assumed volume for each oxide, which the added thickness mostly repeats.", "note": "This is one small glass. Its step scatters from glass to glass by 0.6 to 1.2 V, depending on the layer, so only the mean of many is a prediction. A state's shares are as the DFT code divides it among the atoms, and another division would give other shares.", "zero_of_the_shifts": "The blank only adds HfO₂ to HfO₂, which should shift nothing, yet its vacuum step lies 0.26 ± 0.05 V from that of the stack with no layer, for an unknown cause. So the zero of these shifts is unsure by about that much, and those from the blank were mostly more negative than the measured ones.", "threshold_shift_of_all_cells_V": {"mean": -0.768, "standard_error": 0.079, "cells": 123, "mean_from_the_stack_with_no_layer": -0.512}, "r2SCAN": {"vacuum_step_hafnia_less_silica_eV": -1.345, "slab_gap_eV": 2.709, "highest_filled_state_shares": {"Si": 0.0, "O": 0.39, "Hf": 0.02, "Ge": 0.01, "Ag": 0.58}, "lowest_empty_state_shares": {"Si": 0.02, "O": 0.53, "Hf": 0.1, "Ge": 0.07, "Ag": 0.28}, "threshold_shift_V": -0.438, "largest_force_left_eV_per_angstrom": 0.111, "dopants": {"Ag": {"effective_coordination_number": 2.73, "oxygen_bond_angstrom": 2.246, "share_of_its_oxygens_on_Si": 0.1, "share_of_its_oxygens_on_Hf": 0.7}, "Ge": {"effective_coordination_number": 3.99, "oxygen_bond_angstrom": 1.763, "share_of_its_oxygens_on_Si": 0.15, "share_of_its_oxygens_on_Hf": 0.46}}, "Si_O_Si_bridges": 46, "oxygens_on_one_Si": 4, "O_O_bonds": 0}, "structure_from_the_learned_potentials": {"cell_angstrom": [10.5, 10.5, 29.0], "elements": "Si Si Si O O Si O Si O O O O O Si O Si O Si O O O Si O O Si O O O O O Si Si Si O Si Si O Si O O O O Si O Si O O O O O Si Si O O O Si Si O O O Si O O Si O O O O O O O O O O Hf O Hf Hf Hf O O Hf O O O O O O Hf Hf O Hf Hf O O Hf Hf O O Hf Hf Hf O O O Hf O Hf O Hf Hf O O O O O Hf O O Hf O O O O O O O O O O Hf O O O O O Hf O O Hf O O O Hf O Ge O O Ag Ge Ag Ge O O Ag O O O O O Ag Ge", "tags": "011111111000010101011101111100100011001111100111110000000001000010010111211122221121122112212122121221212111221211121122111121211211222121222221111111111111111111", "positions_angstrom": [[6.223, 4.49, 6.63], [6.335, 4.582, 9.719], [8.36, 2.515, 10.845], [4.187, 3.028, 12.338], [8.443, 7.527, 12.541], [1.354, 5.684, 10.836], [0.93, 4.958, 9.465], [10.066, 7.327, 12.526], [0.089, 5.941, 11.83], [4.187, 0.811, 5.98], [7.568, 8.087, 6.081], [6.368, 3.982, 8.158], [7.666, 4.291, 5.882], [4.794, 7.302, 12.56], [9.73, 7.758, 7.562], [4.556, 1.487, 12.004], [4.166, 2.169, 8.174], [7.404, 1.125, 13.181], [9.373, 4.705, 7.817], [8.497, 2.11, 12.444], [3.716, 0.456, 12.914], [2.801, 9.625, 12.758], [4.89, 8.663, 6.435], [10.494, 7.387, 14.085], [7.588, 8.509, 13.508], [6.935, 6.081, 10.084], [6.054, 7.904, 13.425], [6.763, 9.151, 10.582], [3.679, 10.112, 8.273], [10.27, 10.38, 7.29], [7.3, 10.307, 9.521], [9.988, 9.17, 8.304], [6.169, 7.696, 6.89], [6.127, 0.39, 8.455], [6.327, 7.621, 10.081], [4.049, 4.527, 11.724], [9.416, 6.224, 5.533], [9.2, 7.764, 6.028], [9.64, 3.175, 10.089], [2.466, 4.786, 11.567], [3.517, 8.172, 13.057], [0.067, 8.482, 11.466], [1.349, 8.588, 10.455], [8.571, 9.499, 8.981], [10.389, 3.931, 8.829], [4.973, 7.506, 10.963], [7.956, 1.117, 10.161], [7.145, 3.561, 10.662], [2.007, 7.108, 10.407], [7.847, 10.066, 13.17], [9.216, 4.729, 6.186], [3.746, 9.859, 6.653], [6.428, 7.874, 8.514], [5.076, 3.48, 6.025], [2.205, 9.547, 6.113], [0.645, 10.102, 5.957], [0.906, 2.618, 6.287], [0.977, 9.071, 8.924], [0.717, 1.18, 5.485], [4.8, 4.585, 10.283], [3.995, 2.358, 6.554], [5.842, 6.102, 6.592], [2.51, 2.918, 6.162], [4.596, 0.791, 8.936], [4.325, 1.058, 10.472], [0.59, 2.769, 7.907], [10.373, 3.712, 5.611], [2.337, 9.624, 11.199], [10.183, 8.895, 5.262], [9.404, 8.225, 17.821], [6.101, 1.236, 12.257], [4.603, 5.692, 12.752], [9.791, 4.687, 21.916], [6.839, 1.548, 14.662], [1.201, 4.784, 18.336], [9.723, 5.432, 18.526], [1.042, 0.552, 22.209], [6.291, 8.46, 23.306], [2.787, 3.214, 23.308], [6.291, 9.934, 21.917], [5.847, 3.68, 18.598], [9.962, 2.089, 19.547], [6.29, 1.962, 21.723], [4.489, 8.568, 19.484], [8.009, 0.7, 20.033], [4.539, 1.917, 23.681], [1.04, 1.922, 23.681], [7.026, 1.018, 17.642], [7.834, 4.749, 18.162], [9.79, 3.216, 23.308], [2.792, 9.937, 21.923], [9.702, 7.145, 19.6], [6.287, 3.213, 23.308], [7.693, 3.563, 16.561], [1.04, 7.17, 23.682], [9.794, 8.465, 23.31], [8.165, 9.805, 18.447], [2.791, 1.964, 21.723], [8.242, 3.186, 19.446], [4.54, 0.55, 22.208], [4.538, 5.799, 22.202], [9.909, 7.242, 16.021], [6.294, 7.211, 21.719], [0.994, 3.33, 19.904], [8.036, 1.918, 23.68], [4.485, 4.86, 17.504], [4.583, 6.091, 20.133], [6.43, 2.044, 19.536], [8.041, 7.167, 23.675], [1.04, 5.804, 22.206], [6.187, 7.425, 19.65], [1.036, 4.364, 23.735], [8.02, 8.534, 19.947], [0.313, 3.774, 14.845], [4.585, 1.253, 19.938], [4.539, 4.358, 23.729], [2.67, 1.989, 19.563], [2.408, 0.549, 18.129], [9.796, 1.966, 21.725], [2.791, 8.463, 23.308], [9.236, 1.32, 15.784], [8.231, 6.133, 16.41], [0.106, 2.989, 17.624], [7.908, 6.035, 20.046], [8.039, 4.36, 23.731], [7.937, 8.32, 15.089], [9.793, 9.937, 21.922], [1.094, 6.098, 20.037], [6.595, 8.655, 17.738], [6.29, 4.684, 21.916], [2.933, 7.332, 19.654], [1.171, 8.536, 19.305], [4.542, 7.165, 23.675], [2.789, 7.214, 21.721], [9.801, 7.216, 21.722], [0.786, 6.055, 16.636], [8.039, 5.799, 22.204], [2.891, 6.099, 18.083], [2.787, 4.686, 21.92], [8.04, 0.549, 22.208], [4.542, 9.607, 23.733], [8.039, 9.609, 23.734], [1.043, 9.612, 23.738], [6.552, 7.276, 16.277], [1.49, 1.415, 15.627], [1.979, 10.256, 15.471], [1.028, 0.763, 20.149], [9.96, 0.327, 18.282], [4.261, 1.735, 15.699], [7.634, 1.905, 16.178], [2.638, 6.833, 15.444], [0.089, 2.461, 15.899], [1.03, 9.216, 16.581], [4.789, 6.518, 16.031], [2.404, 4.015, 15.1], [3.699, 10.126, 15.621], [1.594, 9.735, 13.826], [4.374, 3.832, 15.885], [2.993, 3.571, 18.347], [6.247, 6.104, 18.03], [4.504, 9.911, 17.656], [1.034, 9.97, 18.3]]}, "structure_after_r2SCAN": {"cell_angstrom": [10.5, 10.5, 29.0], "elements": "Si Si Si O O Si O Si O O O O O Si O Si O Si O O O Si O O Si O O O O O Si Si Si O Si Si O Si O O O O Si O Si O O O O O Si Si O O O Si Si O O O Si O O Si O O O O O O O O O O Hf O Hf Hf Hf O O Hf O O O O O O Hf Hf O Hf Hf O O Hf Hf O O Hf Hf Hf O O O Hf O Hf O Hf Hf O O O O O Hf O O Hf O O O O O O O O O O Hf O O O O O Hf O O Hf O O O Hf O Ge O O Ag Ge Ag Ge O O Ag O O O O O Ag Ge", "tags": "011111111000010101011101111100100011001111100111110000000001000010010111211122221121122112212122121221212111221211121122111121211211222121222221111111111111111111", "positions_angstrom": [[6.223, 4.49, 6.63], [6.359, 4.593, 9.71], [8.374, 2.524, 10.82], [4.232, 3.047, 12.328], [8.517, 7.523, 12.445], [1.409, 5.672, 10.774], [1.001, 4.91, 9.421], [10.136, 7.315, 12.434], [0.101, 5.935, 11.701], [4.187, 0.811, 5.98], [7.568, 8.087, 6.081], [6.368, 3.982, 8.158], [7.666, 4.291, 5.882], [4.885, 7.296, 12.559], [9.73, 7.758, 7.562], [4.61, 1.508, 11.995], [4.166, 2.169, 8.174], [7.486, 1.123, 13.132], [9.373, 4.705, 7.817], [8.556, 2.127, 12.405], [3.761, 0.465, 12.872], [2.889, 9.612, 12.686], [4.89, 8.663, 6.435], [10.618, 7.356, 13.964], [7.698, 8.521, 13.421], [6.992, 6.08, 10.062], [6.166, 7.898, 13.395], [6.779, 9.154, 10.577], [3.679, 10.112, 8.273], [10.27, 10.38, 7.29], [7.303, 10.315, 9.514], [9.988, 9.17, 8.304], [6.169, 7.696, 6.89], [6.127, 0.39, 8.455], [6.371, 7.618, 10.075], [4.095, 4.548, 11.72], [9.416, 6.224, 5.533], [9.2, 7.764, 6.028], [9.65, 3.189, 10.08], [2.515, 4.82, 11.572], [3.616, 8.176, 13.044], [0.154, 8.496, 11.428], [1.422, 8.576, 10.411], [8.571, 9.499, 8.981], [10.389, 3.931, 8.829], [5.025, 7.483, 10.958], [7.965, 1.132, 10.132], [7.155, 3.562, 10.653], [2.06, 7.089, 10.327], [7.932, 10.07, 13.051], [9.216, 4.729, 6.186], [3.746, 9.859, 6.653], [6.428, 7.874, 8.514], [5.076, 3.48, 6.025], [2.205, 9.547, 6.113], [0.645, 10.102, 5.957], [0.906, 2.618, 6.287], [0.977, 9.071, 8.924], [0.717, 1.18, 5.485], [4.829, 4.614, 10.276], [3.995, 2.358, 6.554], [5.842, 6.102, 6.592], [2.51, 2.918, 6.162], [4.596, 0.791, 8.936], [4.374, 1.085, 10.468], [0.59, 2.769, 7.907], [10.373, 3.712, 5.611], [2.468, 9.574, 11.122], [10.183, 8.895, 5.262], [9.626, 8.241, 17.716], [6.15, 1.259, 12.264], [4.677, 5.69, 12.76], [10.05, 4.723, 21.767], [6.994, 1.507, 14.637], [1.468, 4.803, 18.191], [9.987, 5.438, 18.42], [1.301, 0.588, 22.06], [6.55, 8.496, 23.157], [3.046, 3.25, 23.16], [6.55, 9.97, 21.768], [6.123, 3.704, 18.467], [10.215, 2.122, 19.398], [6.55, 1.998, 21.575], [4.74, 8.586, 19.358], [8.255, 0.724, 19.905], [4.798, 1.953, 23.532], [1.3, 1.958, 23.533], [7.284, 1.044, 17.522], [8.094, 4.779, 18.03], [10.05, 3.252, 23.16], [3.051, 9.973, 21.774], [9.967, 7.166, 19.458], [6.547, 3.248, 23.159], [7.958, 3.596, 16.424], [1.3, 7.206, 23.533], [10.053, 8.501, 23.162], [8.396, 9.819, 18.334], [3.05, 2.0, 21.574], [8.502, 3.203, 19.305], [4.8, 0.586, 22.059], [4.798, 5.834, 22.053], [10.135, 7.273, 15.914], [6.553, 7.246, 21.57], [1.257, 3.339, 19.752], [8.296, 1.953, 23.531], [4.749, 4.841, 17.357], [4.838, 6.111, 19.991], [6.691, 2.072, 19.397], [8.301, 7.203, 23.526], [1.299, 5.839, 22.057], [6.444, 7.44, 19.508], [1.296, 4.4, 23.586], [8.269, 8.563, 19.84], [0.618, 3.832, 14.696], [4.844, 1.272, 19.794], [4.798, 4.394, 23.581], [2.941, 1.995, 19.404], [2.655, 0.559, 17.97], [10.056, 2.002, 21.576], [3.051, 8.498, 23.16], [9.48, 1.385, 15.592], [8.476, 6.163, 16.309], [0.358, 3.009, 17.472], [8.156, 6.062, 19.9], [8.298, 4.396, 23.582], [8.123, 8.354, 14.981], [10.052, 9.973, 21.773], [1.368, 6.12, 19.894], [6.831, 8.676, 17.619], [6.549, 4.72, 21.768], [3.188, 7.35, 19.504], [1.417, 8.558, 19.165], [4.801, 7.201, 23.526], [3.049, 7.25, 21.573], [10.06, 7.252, 21.574], [1.024, 6.107, 16.525], [8.299, 5.835, 22.055], [3.158, 6.105, 17.942], [3.047, 4.722, 21.771], [8.3, 0.584, 22.06], [4.802, 9.643, 23.584], [8.298, 9.645, 23.585], [1.302, 9.648, 23.59], [6.776, 7.281, 16.157], [1.724, 1.437, 15.478], [2.115, 10.256, 15.331], [1.287, 0.775, 19.988], [10.187, 0.354, 18.144], [4.477, 1.64, 15.634], [7.889, 1.932, 16.075], [2.887, 6.839, 15.367], [0.345, 2.514, 15.738], [1.183, 9.244, 16.468], [5.046, 6.461, 15.885], [2.72, 4.001, 14.954], [3.828, 10.031, 15.448], [1.652, 9.727, 13.713], [4.671, 3.745, 15.789], [3.253, 3.582, 18.208], [6.493, 6.122, 17.896], [4.668, 9.768, 17.428], [1.261, 10.007, 18.18]]}, "run_times": ["melt and quench of 2 cells with the learned potential PET-MAD, 64 runs (162 atoms): 2,078 to 6,622 s each on 4 vCPUs (AMD EPYC, Intel Xeon).", "r²SCAN relaxation, 127 runs (162 atoms): 109 to 910 s each on 16 vCPUs (AMD EPYC, Intel Xeon).", "HSE06 single point, 3 runs (162 atoms): 580 to 706 s each on 16 vCPUs (AMD EPYC)."]}